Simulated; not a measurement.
{"formula": "Pd2Sn", "space_group": "P6_3/mmc", "property": "band gap", "method": {"name": "HSE06, without phonons or spin–orbit coupling", "program": "dft", "known_error": "In our tests HSE06 closed several narrow gaps, of up to 0.3 eV, and an optical one of 0.75 eV. A zero can also be false where the real crystal has a lower symmetry."}, "caution": "The crystal's structure or ground state is in some doubt; see the notes after the results.", "structure": {"cell": {"a": 4.525, "c": 5.674}, "sites": [["Pd", "2a", 0, 0, 0], ["Pd", "2c", "1/3", "2/3", 0.25], ["Sn", "2d", "1/3", "2/3", 0.75]], "relaxed_in": "r²SCAN", "starting_structure": "a calculated one from the Alexandria database"}, "values": {"band_gap_eV": 0.0, "band_gap_with_spin_orbit_eV": null}, "measured": ["Measured on Pd2Sn (C37, Pnma): band gap 0 eV (a metal, no gap)."], "ground_state": {"method": "r²SCAN", "program": "dft", "energy_above_hull_meV_per_atom": 29, "band_gap_eV": 0.0, "band_gap_with_spin_orbit_eV": 0.0, "magnetic_order": "none"}, "notes_on_the_results": {"notes": ["HSE06 with spin–orbit coupling wasn't run, since so plain a metal would have no gap with it either.", "The remaining notes are on the crystal's structure and ground state.", "The crystal lies 29 meV per atom above another structure of this formula, one from the Materials Project in space group Pnma."]}, "run_times": {"this_property": ["HSE06 single point with band energies (6 atoms, 180 k-points, bands at 7 k-points): 22 s on 16 vCPUs (AMD EPYC)."]}}